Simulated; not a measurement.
{"material": "amorphous SiO₂/largely crystalline HfO₂ with an oxide layer of 50% Ba and 50% Yb", "family": "dipole layers between amorphous silica and largely crystalline hafnia", "design": {"dopant": "Ba", "codopant": "Yb", "share": 50}, "added_cations_1e14_per_cm2": {"Ba": 3.63, "Yb": 3.63}, "method": "Learned potentials made this structure. NEP89 quenched the two films, and PET-MAD relaxed them, and then, with every mass set to 25 u, melted the middle of the stack at 5000 K, held it at 3200 K for 4.5 ps, cooled it to 1400 K in 9 ps and then to 100 K, and relaxed it. r²SCAN in VASP at 420 eV (PAW, Γ point, dipole correction) then relaxed it for up to 12 steps, towards 0.12 eV/Å. Atoms tagged 0 stayed where the potentials put them, and those tagged 2 moved as one body. A threshold shift is the vacuum step of a blank, which is the same stack with a layer of HfO₂, less this stack's. The learned potential is poor for open 4f shells, so it melted Lu in place of Yb, and only the DFT relaxation tells the two apart. There Yb is trivalent, with its 4f electrons held in the core, so their levels are left out of the gap. Our DFT code has no PAW file of Eu, Gd or Yb with 4f in the core, so VASP calculated these cells. The undoped ones are our DFT code's.", "check_against_measurements": "This method missed its check: for six elements, differences between mean shifts were 0.32 V off, where 0.25 was allowed and predicting no change gives 0.44. That supports a large change's direction, and not its size. The other quantities are unchecked. No measured shift was compared for Ba. No measured shift was compared for Yb.", "limits": "There is no silicon channel, gate metal or fixed charge, and the layer was put at the interface by hand. The potentials have no explicit long-range electrostatics. PET-MAD's energies favour large dipoles more than r²SCAN's do, so it probably exaggerates differences between layers. The slab's free faces can set its gap. The melt's height is fixed by an assumed volume for each oxide, which the added thickness mostly repeats.", "note": "This is one small glass. Its step scatters from glass to glass by 0.6 to 1.2 V, depending on the layer, so only the mean of many is a prediction. A state's shares are of its weight inside VASP's PAW spheres, and another division would give other shares.", "zero_of_the_shifts": "The blank only adds HfO₂ to HfO₂, which should shift nothing, yet its vacuum step lies 0.26 ± 0.05 V from that of the stack with no layer, for an unknown cause. So the zero of these shifts is unsure by about that much, and those from the blank were mostly more negative than the measured ones.", "threshold_shift_of_all_cells_V": {"mean": -0.922, "standard_error": 0.08, "cells": 127, "mean_from_the_stack_with_no_layer": -0.654}, "r2SCAN": {"vacuum_step_hafnia_less_silica_eV": -1.311, "slab_gap_eV": 3.34, "highest_filled_state_shares": {"Si": 0.03, "O": 0.96, "Hf": 0.0, "Ba": 0.02, "Yb": 0.0}, "lowest_empty_state_shares": {"Si": 0.0, "O": 0.13, "Hf": 0.87, "Ba": 0.0, "Yb": 0.0}, "threshold_shift_V": -0.085, "largest_force_left_eV_per_angstrom": 0.373, "dopants": {"Ba": {"effective_coordination_number": 4.96, "oxygen_bond_angstrom": 2.7, "share_of_its_oxygens_on_Si": 0.75, "share_of_its_oxygens_on_Hf": 0.35}, "Yb": {"effective_coordination_number": 4.64, "oxygen_bond_angstrom": 2.181, "share_of_its_oxygens_on_Si": 0.53, "share_of_its_oxygens_on_Hf": 0.65}}, "Si_O_Si_bridges": 39, "oxygens_on_one_Si": 18, "O_O_bonds": 0}, "structure_from_the_learned_potentials": {"cell_angstrom": [10.5, 10.5, 29.0], "elements": "Si O O Si O O O O O O O O O O Si O O O O Si O Si O Si O O O Si O O Si O Si Si O O O O O Si O O Si Si Si Si Si O O O O O O Si Si O O O Si Si Si Si O O O O O O Si Si O O O O Hf O O Hf Hf O O Hf O O O O O Hf Hf O O Hf Hf O O Hf O O O O O Hf O O O Hf Hf Hf O O Hf O O O Hf O O O O O O O O Hf O Hf Hf Hf Hf O O O O O O O O Hf Hf Hf Hf O O O O O Ba Ba Yb O O Yb O Yb O O O Ba Ba O O Yb", "tags": "100111110011010010000000101011011001100100010100000110010011110011111001221221222221111112221121211121212221121212221122112211212111221212221111111111111111111111", "positions_angstrom": [[5.232, 5.474, 9.705], [6.033, 1.217, 6.149], [3.886, 8.082, 8.465], [2.594, 6.609, 10.73], [9.793, 0.023, 16.347], [8.176, 6.902, 12.308], [8.798, 0.626, 10.079], [6.46, 1.835, 9.638], [4.447, 2.524, 7.875], [1.002, 2.716, 5.112], [10.171, 0.648, 13.737], [5.364, 2.102, 12.052], [8.086, 0.843, 7.834], [1.746, 7.521, 9.688], [3.244, 1.565, 8.405], [6.092, 9.52, 7.681], [0.14, 9.436, 10.249], [9.304, 9.105, 7.884], [6.905, 5.936, 5.877], [1.547, 9.244, 5.716], [5.449, 5.414, 8.128], [9.769, 4.477, 8.344], [0.288, 3.91, 7.244], [2.596, 6.413, 5.839], [8.533, 3.068, 20.12], [10.462, 9.365, 5.436], [8.01, 8.574, 10.185], [6.982, 0.121, 6.851], [3.498, 7.582, 11.676], [3.659, 5.703, 9.944], [2.14, 1.703, 5.727], [7.934, 2.29, 14.277], [4.571, 8.833, 11.71], [4.805, 9.402, 8.652], [7.857, 9.764, 5.783], [8.772, 3.177, 8.872], [3.946, 9.875, 12.724], [8.753, 5.523, 7.654], [1.642, 5.239, 5.241], [10.157, 9.908, 14.776], [5.622, 3.816, 5.976], [9.032, 7.354, 5.82], [8.516, 5.862, 6.09], [9.849, 3.322, 19.215], [4.952, 2.414, 6.325], [5.274, 0.2, 17.169], [9.152, 8.893, 6.248], [4.192, 6.049, 5.819], [2.104, 0.169, 5.175], [2.278, 7.878, 5.134], [9.487, 4.816, 5.229], [0.977, 9.041, 14.593], [6.087, 8.398, 12.183], [5.515, 5.344, 6.492], [2.284, 7.912, 8.216], [3.57, 1.934, 10.011], [2.138, 6.531, 7.394], [2.01, 1.713, 7.363], [9.232, 9.538, 9.555], [7.237, 7.614, 11.249], [0.412, 4.521, 11.314], [8.035, 1.744, 9.166], [3.814, 0.082, 8.243], [1.738, 9.137, 7.319], [10.472, 4.881, 9.748], [8.874, 8.844, 14.693], [6.262, 6.503, 10.439], [5.464, 4.031, 10.4], [5.174, 2.409, 10.508], [0.465, 4.179, 5.654], [3.65, 2.209, 5.377], [4.976, 9.486, 10.251], [7.275, 10.14, 23.822], [2.027, 3.128, 23.839], [8.022, 8.769, 19.896], [2.027, 10.133, 23.827], [4.47, 6.626, 23.888], [2.007, 8.382, 19.759], [5.899, 3.129, 22.348], [9.714, 3.132, 23.885], [7.274, 3.136, 23.815], [0.654, 10.134, 22.355], [9.716, 6.636, 23.879], [8.332, 5.166, 14.758], [0.98, 5.947, 15.027], [5.02, 1.15, 18.589], [6.233, 9.926, 20.229], [5.052, 8.291, 19.35], [2.322, 4.982, 19.722], [2.026, 6.636, 23.838], [4.47, 3.123, 23.883], [0.656, 3.135, 22.364], [7.384, 5.006, 19.73], [3.45, 6.885, 19.412], [10.039, 4.883, 22.07], [3.203, 1.27, 19.694], [2.063, 8.381, 21.875], [8.651, 0.245, 19.507], [6.848, 8.265, 18.375], [10.037, 2.115, 18.139], [7.311, 8.383, 21.87], [7.08, 5.69, 16.207], [10.038, 8.385, 22.064], [0.897, 6.638, 20.225], [2.066, 4.886, 21.882], [8.569, 8.384, 23.452], [3.319, 1.376, 23.46], [10.473, 0.073, 18.425], [9.299, 4.7, 18.501], [7.313, 4.891, 21.866], [7.042, 1.615, 19.584], [4.47, 10.126, 23.886], [7.179, 2.391, 17.745], [9.716, 10.134, 23.878], [8.566, 1.384, 23.449], [7.31, 1.384, 21.864], [6.856, 10.408, 16.696], [6.39, 5.04, 18.017], [10.038, 1.387, 22.065], [4.783, 1.377, 22.064], [9.346, 8.743, 18.288], [3.572, 9.676, 19.961], [4.788, 4.88, 22.073], [3.318, 8.376, 23.461], [3.338, 3.312, 19.388], [10.12, 6.718, 18.389], [8.566, 4.883, 23.452], [7.966, 8.659, 16.578], [5.9, 10.129, 22.353], [6.067, 3.255, 20.268], [1.905, 0.83, 18.402], [5.771, 4.418, 15.439], [2.063, 1.388, 21.876], [4.786, 8.377, 22.07], [8.669, 6.756, 19.838], [7.276, 6.635, 23.832], [3.074, 3.897, 16.287], [0.657, 6.634, 22.361], [5.905, 6.63, 22.358], [3.322, 4.877, 23.466], [1.256, 4.413, 16.175], [0.672, 9.901, 20.232], [8.905, 6.768, 16.777], [0.706, 3.506, 20.116], [4.757, 1.229, 16.049], [4.561, 9.26, 17.488], [6.137, 0.383, 13.737], [2.799, 7.912, 15.673], [9.842, 2.789, 13.505], [0.71, 2.96, 11.659], [1.611, 5.643, 11.577], [9.587, 6.541, 13.902], [1.264, 5.322, 18.01], [4.954, 3.254, 16.995], [10.441, 3.061, 15.502], [6.539, 7.524, 15.76], [9.811, 4.81, 12.495], [1.511, 0.271, 11.762], [6.586, 4.352, 13.002], [1.203, 8.235, 17.962], [6.039, 6.679, 20.282], [8.629, 1.971, 16.275]]}, "structure_after_r2SCAN": {"cell_angstrom": [10.5, 10.5, 29.0], "elements": "Si O O Si O O O O O O O O O O Si O O O O Si O Si O Si O O O Si O O Si O Si Si O O O O O Si O O Si Si Si Si Si O O O O O O Si Si O O O Si Si Si Si O O O O O O Si Si O O O O Hf O O Hf Hf O O Hf O O O O O Hf Hf O O Hf Hf O O Hf O O O O O Hf O O O Hf Hf Hf O O Hf O O O Hf O O O O O O O O Hf O Hf Hf Hf Hf O O O O O O O O Hf Hf Hf Hf O O O O O Ba Ba Yb O O Yb O Yb O O O Ba Ba O O Yb", "tags": "100111110011010010000000101011011001100100010100000110010011110011111001221221222221111112221121211121212221121212221122112211212111221212221111111111111111111111", "positions_angstrom": [[5.21, 5.495, 9.689], [6.033, 1.217, 6.149], [3.886, 8.082, 8.465], [2.616, 6.682, 10.728], [9.769, 0.472, 16.04], [8.196, 7.017, 12.183], [8.84, 0.641, 10.06], [6.475, 1.844, 9.641], [4.447, 2.524, 7.875], [1.002, 2.716, 5.112], [10.283, 0.898, 13.421], [5.325, 2.168, 12.022], [8.086, 0.843, 7.834], [1.758, 7.594, 9.699], [3.244, 1.565, 8.405], [6.092, 9.52, 7.681], [0.018, 9.302, 10.355], [9.304, 9.105, 7.884], [6.905, 5.936, 5.877], [1.547, 9.244, 5.716], [5.449, 5.414, 8.128], [9.769, 4.477, 8.344], [0.288, 3.91, 7.244], [2.596, 6.413, 5.839], [8.425, 3.639, 19.812], [10.462, 9.365, 5.436], [7.852, 8.656, 10.066], [6.982, 0.121, 6.851], [3.509, 7.629, 11.693], [3.649, 5.751, 9.933], [2.14, 1.703, 5.727], [7.954, 2.542, 14.002], [4.556, 8.892, 11.737], [4.805, 9.402, 8.652], [7.857, 9.764, 5.783], [8.8, 3.185, 8.908], [3.927, 9.895, 12.792], [8.753, 5.523, 7.654], [1.642, 5.239, 5.241], [10.058, 10.234, 14.512], [5.622, 3.816, 5.976], [9.032, 7.354, 5.82], [8.516, 5.862, 6.09], [9.739, 3.875, 18.9], [4.952, 2.414, 6.325], [5.205, 0.752, 16.857], [9.152, 8.893, 6.248], [4.192, 6.049, 5.819], [2.104, 0.169, 5.175], [2.278, 7.878, 5.134], [9.487, 4.816, 5.229], [0.732, 9.15, 14.366], [6.07, 8.441, 12.159], [5.515, 5.344, 6.492], [2.284, 7.912, 8.216], [3.559, 1.945, 9.999], [2.138, 6.531, 7.394], [2.01, 1.713, 7.363], [9.185, 9.522, 9.55], [7.183, 7.682, 11.178], [0.439, 4.666, 11.224], [8.048, 1.748, 9.167], [3.814, 0.082, 8.243], [1.738, 9.137, 7.319], [10.488, 5.02, 9.678], [8.622, 9.407, 14.394], [6.224, 6.528, 10.426], [5.441, 4.044, 10.339], [5.163, 2.432, 10.477], [0.465, 4.179, 5.654], [3.65, 2.209, 5.377], [4.916, 9.533, 10.262], [7.158, 10.728, 23.469], [1.91, 3.717, 23.486], [7.914, 9.31, 19.565], [1.91, 10.721, 23.474], [4.354, 7.214, 23.535], [1.905, 8.948, 19.422], [5.783, 3.717, 21.995], [9.598, 3.721, 23.532], [7.158, 3.724, 23.462], [0.538, 10.722, 22.002], [9.599, 7.224, 23.526], [8.325, 5.448, 14.643], [0.975, 6.236, 14.77], [4.914, 1.708, 18.266], [6.125, 10.494, 19.892], [4.942, 8.867, 19.017], [2.226, 5.551, 19.39], [1.91, 7.224, 23.485], [4.354, 3.712, 23.53], [0.54, 3.723, 22.011], [7.296, 5.571, 19.412], [3.343, 7.458, 19.075], [9.923, 5.472, 21.717], [3.091, 1.826, 19.368], [1.946, 8.969, 21.523], [8.538, 0.79, 19.158], [6.74, 8.802, 18.068], [9.934, 2.642, 17.855], [7.194, 8.971, 21.518], [7.01, 6.162, 15.921], [9.921, 8.973, 21.711], [0.789, 7.222, 19.889], [1.949, 5.474, 21.53], [8.452, 8.972, 23.1], [3.202, 1.964, 23.108], [10.375, 0.595, 18.103], [9.201, 5.25, 18.164], [7.196, 5.479, 21.514], [6.94, 2.171, 19.273], [4.353, 10.714, 23.533], [7.082, 2.96, 17.457], [9.599, 10.722, 23.526], [8.449, 1.972, 23.097], [7.193, 1.972, 21.511], [6.81, 10.948, 16.441], [6.29, 5.592, 17.726], [9.922, 1.975, 21.713], [4.666, 1.965, 21.711], [9.24, 9.266, 17.991], [3.465, 10.251, 19.622], [4.672, 5.468, 21.72], [3.202, 8.964, 23.108], [3.22, 3.869, 19.109], [10.035, 7.267, 18.059], [8.45, 5.472, 23.1], [7.847, 9.138, 16.296], [5.784, 10.718, 22.0], [5.967, 3.816, 19.932], [1.792, 1.394, 18.084], [5.676, 4.929, 15.181], [1.946, 1.977, 21.523], [4.67, 8.966, 21.717], [8.562, 7.302, 19.492], [7.16, 7.223, 23.479], [2.998, 4.321, 16.087], [0.54, 7.222, 22.008], [5.789, 7.218, 22.005], [3.205, 5.465, 23.113], [1.176, 4.758, 15.962], [0.568, 10.46, 19.899], [8.854, 7.312, 16.423], [0.59, 4.096, 19.8], [4.735, 1.78, 15.722], [4.484, 9.811, 17.159], [6.246, 0.506, 13.585], [2.783, 8.263, 15.313], [9.889, 2.973, 13.287], [0.739, 3.101, 11.492], [1.64, 5.734, 11.571], [9.614, 6.792, 13.747], [1.173, 5.859, 17.703], [4.906, 3.761, 16.755], [10.413, 3.381, 15.264], [6.445, 7.992, 15.482], [9.837, 4.996, 12.384], [1.512, 0.356, 11.593], [6.594, 4.506, 12.856], [1.094, 8.792, 17.647], [5.938, 7.265, 19.952], [8.509, 2.406, 16.023]]}, "run_times": ["melt and quench of 2 cells with the learned potential PET-MAD, 64 runs (162 atoms): 2,030 to 5,521 s each on 4 vCPUs (AMD EPYC, Intel Xeon).", "r²SCAN relaxation in VASP, 128 runs (162 atoms): 865 to 6,816 s each on 16 vCPUs (AMD EPYC, Intel Xeon).", "HSE06 single point in VASP, 4 runs (162 atoms): 1,138 to 2,024 s each on 16 vCPUs (AMD EPYC, Intel Xeon)."]}